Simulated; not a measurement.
{"series": "F on N's site in GaN, at each charge, as a scatterer of heat", "what_changes": "the charge", "about": "These values are gathered from the members' own records, and the series may have further members that aren't given here. A pair of members is compared in the methods that have both. The methods disagree on it if two put it in opposite orders, each by more than any stated margin, and it's otherwise too close to tell if one is within that margin. Signs are counted likewise. A percentage is null where the mean size is within the margin. Agreement between methods doesn't show that they're right.", "quantities": [{"quantity": "the thermal resistivity that 1e20 defects per cm³ add at 300 K, in m K/kW", "methods_and_checks": ["Each value is from VASP's force constants in that method, our T-matrix for one defect, and phono3py's Boltzmann equation, with our own sum over the three lowest branches. HSE06 and PBEsol take part of their force constants from r²SCAN, so the three aren't independent. Scattering by free carriers is left out, and for dopants that give them the measured added resistivity is typically four times r²SCAN's. For other impurities r²SCAN's is typically off by a factor of 1.6, either way. Both missed our pass mark of 1.5. Defects nearly always lower the conductivity, so the tally of signs says little here."], "members": [{"member": "a charge of +2", "r²SCAN": 4.54, "HSE06": 4.48, "PBEsol": 4.57}, {"member": "a charge of 0", "note": "It's rough in r²SCAN and HSE06, for a reason that its own record gives. In r²SCAN the guest has moved 1.0 Å off the site of the N that it replaces, so it isn't a plain substitution, and is more like an interstitial beside a vacancy.", "r²SCAN": 9.27, "HSE06": 8.86, "PBEsol": 8.89}], "agreement": {"all methods": {"on_each_member's_sign": {"agree": 2, "disagree": 0}, "on_each_pair's_order": {"agree": 1, "disagree": 0}}, "HSE06 against r²SCAN": {"on_each_member's_sign": {"agree": 2, "disagree": 0}, "on_each_pair's_order": {"agree": 1, "disagree": 0}, "mean_difference": -0.235, "mean_absolute_difference_as_percent_of_the_mean_size": 3.4, "mean_absolute_difference_in_changes_between_members_as_percent_of_their_mean_size": 7.4}, "PBEsol against r²SCAN": {"on_each_member's_sign": {"agree": 2, "disagree": 0}, "on_each_pair's_order": {"agree": 1, "disagree": 0}, "mean_difference": -0.175, "mean_absolute_difference_as_percent_of_the_mean_size": 3.0, "mean_absolute_difference_in_changes_between_members_as_percent_of_their_mean_size": 8.7}}}, {"quantity": "the fall in the conductivity, as a mean over directions, at 300 K with 1e20 defects per cm³, in per cent", "methods_and_checks": ["Each value is from VASP's force constants in that method, our T-matrix for one defect, and phono3py's Boltzmann equation, with our own sum over the three lowest branches. HSE06 and PBEsol take part of their force constants from r²SCAN, so the three aren't independent. Scattering by free carriers is left out, and for dopants that give them the measured added resistivity is typically four times r²SCAN's. For other impurities r²SCAN's is typically off by a factor of 1.6, either way. Both missed our pass mark of 1.5. Defects nearly always lower the conductivity, so the tally of signs says little here."], "members": [{"member": "a charge of +2", "r²SCAN": 51.8, "HSE06": 51.2, "PBEsol": 50.2}, {"member": "a charge of 0", "note": "It's rough in r²SCAN and HSE06, for a reason that its own record gives. In r²SCAN the guest has moved 1.0 Å off the site of the N that it replaces, so it isn't a plain substitution, and is more like an interstitial beside a vacancy.", "r²SCAN": 68.7, "HSE06": 67.5, "PBEsol": 66.3}], "agreement": {"margin": 1.0, "all methods": {"on_each_member's_sign": {"agree": 2, "disagree": 0}, "on_each_pair's_order": {"agree": 1, "disagree": 0}}, "HSE06 against r²SCAN": {"on_each_member's_sign": {"agree": 2, "disagree": 0}, "on_each_pair's_order": {"agree": 1, "disagree": 0}, "mean_difference": -0.9, "mean_absolute_difference_as_percent_of_the_mean_size": 1.5, "mean_absolute_difference_in_changes_between_members_as_percent_of_their_mean_size": 3.6}, "PBEsol against r²SCAN": {"on_each_member's_sign": {"agree": 2, "disagree": 0}, "on_each_pair's_order": {"agree": 1, "disagree": 0}, "mean_difference": -2.0, "mean_absolute_difference_as_percent_of_the_mean_size": 3.3, "mean_absolute_difference_in_changes_between_members_as_percent_of_their_mean_size": 4.7}}}, {"quantity": "the guest's mean stiffness against being moved alone, as a change in per cent from that of the atom that it replaces", "methods_and_checks": ["Each value is from VASP's force constants in that method, our T-matrix for one defect, and phono3py's Boltzmann equation, with our own sum over the three lowest branches. HSE06 and PBEsol take part of their force constants from r²SCAN, so the three aren't independent. Scattering by free carriers is left out, and for dopants that give them the measured added resistivity is typically four times r²SCAN's. For other impurities r²SCAN's is typically off by a factor of 1.6, either way. Both missed our pass mark of 1.5."], "members": [{"member": "a charge of +2", "r²SCAN": -81.0, "HSE06": -81.0, "PBEsol": -81.0}, {"member": "a charge of 0", "note": "It's rough in r²SCAN and HSE06, for a reason that its own record gives. In r²SCAN the guest has moved 1.0 Å off the site of the N that it replaces, so it isn't a plain substitution, and is more like an interstitial beside a vacancy.", "r²SCAN": -61.0, "HSE06": -62.0, "PBEsol": -62.0}], "agreement": {"margin": 2.0, "all methods": {"on_each_member's_sign": {"agree": 2, "disagree": 0}, "on_each_pair's_order": {"agree": 1, "disagree": 0}}, "HSE06 against r²SCAN": {"on_each_member's_sign": {"agree": 2, "disagree": 0}, "on_each_pair's_order": {"agree": 1, "disagree": 0}, "mean_difference": -0.5, "mean_absolute_difference_as_percent_of_the_mean_size": 0.7, "mean_absolute_difference_in_changes_between_members_as_percent_of_their_mean_size": 5.0}, "PBEsol against r²SCAN": {"on_each_member's_sign": {"agree": 2, "disagree": 0}, "on_each_pair's_order": {"agree": 1, "disagree": 0}, "mean_difference": -0.5, "mean_absolute_difference_as_percent_of_the_mean_size": 0.7, "mean_absolute_difference_in_changes_between_members_as_percent_of_their_mean_size": 5.0}}}]}